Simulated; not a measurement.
{"formula": "Fe3RhIr2", "space_group": "Cmmm", "property": "Bader charges", "method": {"name": "r²SCAN, with Bader's analysis of the density", "program": "our DFT code", "known_error": "In our tests on over 100 crystals, our DFT code's and VASP's mean charges of an element differed by 0.01 e in the median, and by about 0.3 e at most, in perchlorates, where our DFT code's match a calculation with all the electrons."}, "notes": ["A Bader charge is not an oxidation state: in a salt it's usually smaller, and in an alloy it also counts how the atoms share the space.", "Our own script averages the atoms' charges, and gives any maximum of the density on a bond between two like atoms of a non-metal or metalloid to those atoms.", "Electrons between the atoms, as in an electride, count as an atom's unless the density has a maximum there.", "The values leave out spin–orbit coupling.", "The remaining notes are on the crystal's structure and ground state.", "r²SCAN puts the magnetic metals Cr, Fe and Co too low in energy beside many of their compounds, so one that has been made can seem unstable, most of all where that element is among its competing phases.", "r²SCAN can give a metal moments that are too large, or that the real one lacks, and can choose the wrong order."], "caution": "The crystal's structure or ground state is in some doubt; see the notes after the results.", "structure": {"cell": {"a": 4.219, "b": 12.652, "c": 2.994}, "sites": [["Fe", "2a", 0, 0, 0], ["Fe", "4i", 0, 0.3335, 0], ["Rh", "2c", 0.5, 0, 0.5], ["Ir", "4j", 0, 0.1662, 0.5]], "relaxed_in": "r²SCAN", "starting_structure": "a calculated one from the Alexandria database"}, "values": {"mean_charges_e": {"Fe": 0.8, "Rh": -0.59, "Ir": -0.91}, "mean_basin_volumes_Å3": {"Fe": 9.4, "Rh": 15.9, "Ir": 17.9}}, "ground_state": {"method": "r²SCAN", "program": "our DFT code", "energy_above_hull_meV_per_atom": 4, "magnetic_order": "antiferromagnetic"}, "notes_on_the_results": {"notes": ["The remaining notes are on the crystal's structure and ground state.", "The crystal's relaxation moved far from the starting structure."]}, "run_times": {"this_property": ["Our DFT code, r²SCAN single point with Bader charges (12 atoms, 540 k-points, spin-polarised): 1.8 min on 16 vCPUs (Intel Xeon)."]}}